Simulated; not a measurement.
{"formula": "Tc2O3Cl4", "space_group": "C2/m", "property": "relaxed structure and formation energy", "method": {"name": "r²SCAN+rVV10", "program": "dft", "known_error": "On layered crystals in our tests, it missed measured formation enthalpies by 0.08 eV per atom and volumes by 1.9% on average. Its competing phases and elements may have used any of our builds. Put on one zero, their energies agreed within 0.13 meV per atom in nine of ten, but about one magnetic run in fifty ended in another state."}, "notes": ["The hull is built from a list of measured and predicted phases of these elements, in the same method. Most of those were relaxed by a learned potential and then loosely by DFT, which in a few left the potential's cell as it was.", "In our tests the cohesive energies of 22 transition metals missed by 0.4 eV per atom on average, and a compound carries its elements' errors in proportion.", "The density takes Tc's mass number as 98.", "The states at the Fermi level are averaged over about 0.1 eV.", "A label such as O1 counts that element's sites, in the structure's order.", "The formation energy is relative to hcp Tc, O₂ molecules and Cl₂ molecules.", "Our list of phases has no other structure of this formula, so none was compared.", "Technetium has no stable isotope, so this crystal is radioactive.", "Without a U, r²SCAN+rVV10 can turn an insulating oxide or halide with moments into a metal.", "r²SCAN+rVV10 can give a metal moments that are too large, or that the real one lacks, and can choose the wrong order."], "values": {"formation_energy_eV_per_atom": -1.253, "energy_above_hull_meV_per_atom": 0, "cohesive_energy_eV_per_atom": 4.26, "band_gap_eV": 0.0, "states_at_fermi_level_per_eV_per_atom": 0.11, "unenhanced_sommerfeld_coefficient_mJ_per_K2_per_mol_of_atoms": 0.26, "density_g_per_cm3": 3.52, "volume_Å3_per_atom": 20.23, "magnetic_order": "antiferromagnetic", "kind_of_order_is_decided_in_this_method": true, "net_moment_μB_per_formula_unit": 0.0, "dimensions_of_bonding": 2, "is_polar": false, "nearest_neighbours_Å": {"Tc–O": 1.82, "Tc–Cl": 2.27}, "neighbours": {"Tc": "3 O (1 at 1.82 and 2 at 1.85 Å) and 3 Cl (1 at 2.27, 1 at 2.45 and 1 at 2.48 Å) [TcO₃Cl₃ octahedron, angles 83 to 97°]", "O1": "2 Tc at 1.82 Å (180° apart)", "O2": "2 Tc at 1.85 Å (174° apart)", "Cl1": "2 Tc at 2.45 and 2.48 Å (97° apart)", "Cl2": "1 Tc at 2.27 Å"}, "shortest_distances_of_other_pairs_Å": {"Tc–Tc": 3.65}, "lowest_mixture_of_other_formulas": [{"formula": "TcOCl3", "space_group": "C2/m", "share_of_atoms": 0.741, "formation_energy_eV_per_atom": -1.132, "structure_is_from": "our own calculations"}, {"formula": "Tc18O49", "space_group": "P2/m", "share_of_atoms": 0.191, "formation_energy_eV_per_atom": -1.538, "structure_is_by_analogy": true}, {"formula": "TcO2", "space_group": "Pbcn", "share_of_atoms": 0.068, "formation_energy_eV_per_atom": -1.719, "structure_is_by_analogy": true}], "energy_above_that_mixture_meV_per_atom": -3}, "structure": {"cell": {"a": 15.019, "b": 3.696, "c": 6.659, "beta": 99.85}, "sites": [["Tc", "4i", 0.0519, 0, 0.2683], ["O", "2a", 0, 0, 0], ["O", "4i", 0.4503, 0, 0.7195], ["Cl", "4i", 0.1008, 0, 0.6386], ["Cl", "4i", 0.1979, 0, 0.2213]], "relaxed_in": "r²SCAN+rVV10", "before_relaxation": {"source": "a guess, made by putting other elements into another crystal's structure, and relaxing or resizing it with learned potentials", "space_group": "C2/m", "cell": {"a": 16.172, "b": 3.676, "c": 6.722, "beta": 102.98}, "sites": [["Tc", "4i", 0.0463, 0, 0.2719], ["O", "2a", 0, 0, 0], ["O", "4i", 0.4552, 0, 0.7169], ["Cl", "4i", 0.0957, 0, 0.6453], ["Cl", "4i", 0.1844, 0, 0.242]]}}, "notes_on_the_results": {"notes": ["DFT reaches this structure both by itself and after a learned potential has taken the relaxation's first steps. No distortion of lower symmetry was looked for, except any that an order of spins or orbitals brings, so the crystal may be unstable against one.", "Through its 3 O and 3 Cl, Tc shares an edge with 1 Tc, and corners with 3 Tc (Tc–O–Tc 174 to 180°).", "The strongest bonds, judged by their lengths, form layers, and the shortest contact between those is Cl–Cl at 3.53 Å.", "Its electrons could fill whole bands, but these overlap the next by at least 1.90 eV."]}, "run_times": {"relaxation_and_ground_state": ["The learned potential PET-MAD, first guess at the structure, which DFT may not use (9 atoms): 10 s on 4 vCPUs (Intel Xeon).", "r²SCAN+rVV10 single point, 4 runs (9 atoms): from 8 s (120 k-points, light settings) to 12 s (60 k-points, spin-polarised) on 4 vCPUs (AMD EPYC), summing to 42 s.", "r²SCAN+rVV10 single point, 20 runs (spin-polarised, light settings): from 6 s (9 atoms, 120 k-points) to 12 s (18 atoms, 60 k-points) on 16 vCPUs, summing to 2.8 min.", "r²SCAN+rVV10 relaxation, 11 runs (9 atoms, spin-polarised): from 7 s (80 k-points, 2 steps) to 53 s (200 k-points, 11 steps) on 16 vCPUs, summing to 5.7 min.", "r²SCAN+rVV10 single point with band energies (9 atoms, 560 k-points, bands at 341 k-points, spin-polarised): 34 s on 16 vCPUs (AMD EPYC).", "Together these used 2.5 vCPU-hours."]}}